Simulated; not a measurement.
{"formula": "Na3Ni2OsO6", "space_group": "C2/m", "property": "band gap", "method": {"name": "HSE06, without phonons or spin–orbit coupling", "program": "dft", "known_error": "In our tests on 44 magnetic insulators of 3d metals, HSE06 missed the measured gap, mostly an edge of absorption, by 0.7 eV on average, and was usually too wide."}, "notes": ["Whether the gap is direct is judged in the zone of the magnetic cell, which is twice as large as the crystal's primitive cell and folds its bands.", "Spin–orbit coupling, which is left out, may change this gap.", "An atomic sphere holds only a third to three quarters of a 4d or 5d ion's spin.", "The remaining notes are on the crystal's structure and ground state.", "The magnetic orders were compared without spin–orbit coupling, which is strong on Os, and can change which is lowest.", "r²SCAN+U can choose the wrong magnetic order, or give one to a crystal that really has none."], "caution": "Some of these results are doubtful; see the notes after them.", "values": {"band_gap_eV": 2.48, "gap_type": "indirect", "least_direct_gap_eV": 2.57, "band_gap_with_spin_orbit_eV": null, "sizes_of_the_largest_moments_within_atomic_spheres_μB": {"Ni": 1.68, "Os": 1.51}}, "structure": {"cell": {"a": 5.292, "b": 9.161, "c": 5.538, "beta": 108.59}, "sites": [["Na", "2a", 0, 0, 0], ["Na", "4g", 0, 0.3269, 0], ["Ni", "4h", 0, 0.1663, 0.5], ["Os", "2d", 0, 0.5, 0.5], ["O", "4i", 0.2516, 0, 0.7031], ["O", "8j", 0.2262, 0.3415, 0.7032]], "relaxed_in": "r²SCAN+U (U = 2.4 eV on Ni)", "starting_structure": "a calculated one from the Open Quantum Materials Database"}, "ground_state": {"method": "r²SCAN+U", "program": "dft", "energy_above_hull_meV_per_atom": 0, "band_gap_eV": 1.28, "band_gap_with_spin_orbit_eV": 1.21, "magnetic_order": "antiferromagnetic", "kind_of_order_is_decided_in_this_method": false}, "notes_on_the_results": {"notes": ["HSE06 can hold up moments and open a false gap in a compound of a 4d or 5d metal that is really a metal, as many ruthenates and molybdates are.", "HSE06 with spin–orbit coupling isn't set up here for magnets. The change that the coupling makes in r²SCAN+U would leave a gap of 2.41 eV, but what it does to this partly filled shell there needn't hold in HSE06.", "The remaining notes are on the crystal's structure and ground state.", "The magnetic order is undecided, since the lowest states are too close to rank with confidence.", "The gap depends on the order: in r²SCAN+U and on the same k-points, another state, with a net moment of 1.0 μB per formula unit, has a gap that is 0.10 eV narrower."]}, "run_times": {"this_property": ["HSE06 single point with band energies (24 atoms, 30 k-points, bands at 7 k-points, spin-polarised): 51 s on 16 vCPUs (AMD EPYC)."]}}